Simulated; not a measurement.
{"formula": "C13H10Cl2N2O", "space_group": "P-1", "property": "electric field gradients and quadrupole couplings", "method": {"name": "r²SCAN+rVV10", "program": "dft", "known_error": "In our tests on 74 crystals, 83 quadrupole couplings of various elements lay typically 10% from the measured ones, and within 25% four times in five, though small ones can be far off."}, "notes": ["The gradients are for atoms at rest. Vzz is the tensor's principal value of largest size. A coupling is the size of eQVzz/h, for the isotope's tabulated quadrupole moment Q (Stone, IAEA, INDC(NDS)-0833, 2021). A site's number counts its element's sites in the structure's order.", "Our tests had no ²H, and no ¹⁴N in a molecule. Where water or a CH₃, NH₃ or NH₄ group turns, a measured coupling is an average, and can be far smaller.", "The remaining notes are on the crystal's structure and ground state.", "In a crystal of molecules, the gap in r²SCAN+rVV10 was typically 35 to 45% narrower than by G₀W₀ in our tests."], "caution": "Some of these results are doubtful; see the notes after them.", "values": {"sites": {"C1": {"Vzz_1e21_V_per_m2": 1.49, "asymmetry": 0.57}, "C2": {"Vzz_1e21_V_per_m2": -3.57, "asymmetry": 0.01}, "C3": {"Vzz_1e21_V_per_m2": 3.5, "asymmetry": 0.77}, "C4": {"Vzz_1e21_V_per_m2": 4.33, "asymmetry": 0.31}, "C5": {"Vzz_1e21_V_per_m2": 1.45, "asymmetry": 0.17}, "C6": {"Vzz_1e21_V_per_m2": 2.25, "asymmetry": 0.33}, "C7": {"Vzz_1e21_V_per_m2": 1.13, "asymmetry": 0.17}, "C8": {"Vzz_1e21_V_per_m2": -2.53, "asymmetry": 0.22}, "C9": {"Vzz_1e21_V_per_m2": -3.09, "asymmetry": 0.79}, "C10": {"Vzz_1e21_V_per_m2": 3.04, "asymmetry": 0.83}, "C11": {"Vzz_1e21_V_per_m2": 1.54, "asymmetry": 0.08}, "C12": {"Vzz_1e21_V_per_m2": 2.75, "asymmetry": 0.33}, "C13": {"Vzz_1e21_V_per_m2": 1.67, "asymmetry": 0.22}, "H1": {"Vzz_1e21_V_per_m2": 3.16, "asymmetry": 0.11, "isotope": "2H", "quadrupole_coupling_size_MHz": 0.218, "highest_NQR_line_MHz": 0.17}, "H2": {"Vzz_1e21_V_per_m2": 2.86, "asymmetry": 0.06, "isotope": "2H", "quadrupole_coupling_size_MHz": 0.198, "highest_NQR_line_MHz": 0.151}, "H3": {"Vzz_1e21_V_per_m2": 2.77, "asymmetry": 0.04, "isotope": "2H", "quadrupole_coupling_size_MHz": 0.192, "highest_NQR_line_MHz": 0.145}, "H4": {"Vzz_1e21_V_per_m2": 2.82, "asymmetry": 0.05, "isotope": "2H", "quadrupole_coupling_size_MHz": 0.195, "highest_NQR_line_MHz": 0.148}, "H5": {"Vzz_1e21_V_per_m2": 2.77, "asymmetry": 0.04, "isotope": "2H", "quadrupole_coupling_size_MHz": 0.191, "highest_NQR_line_MHz": 0.145}, "H6": {"Vzz_1e21_V_per_m2": 2.45, "asymmetry": 0.06, "isotope": "2H", "quadrupole_coupling_size_MHz": 0.169, "highest_NQR_line_MHz": 0.129}, "H7": {"Vzz_1e21_V_per_m2": 2.86, "asymmetry": 0.05, "isotope": "2H", "quadrupole_coupling_size_MHz": 0.198, "highest_NQR_line_MHz": 0.151}, "H8": {"Vzz_1e21_V_per_m2": 2.81, "asymmetry": 0.03, "isotope": "2H", "quadrupole_coupling_size_MHz": 0.194, "highest_NQR_line_MHz": 0.147}, "H9": {"Vzz_1e21_V_per_m2": 2.74, "asymmetry": 0.04, "isotope": "2H", "quadrupole_coupling_size_MHz": 0.19, "highest_NQR_line_MHz": 0.144}, "H10": {"Vzz_1e21_V_per_m2": 2.77, "asymmetry": 0.03, "isotope": "2H", "quadrupole_coupling_size_MHz": 0.191, "highest_NQR_line_MHz": 0.145}, "O": {"Vzz_1e21_V_per_m2": -16.3, "asymmetry": 0.06, "isotope": "17O", "quadrupole_coupling_size_MHz": 10.1, "highest_NQR_line_MHz": 3.02}, "N1": {"Vzz_1e21_V_per_m2": -7.48, "asymmetry": 0.48, "isotope": "14N", "quadrupole_coupling_size_MHz": 3.7, "highest_NQR_line_MHz": 3.21}, "N2": {"Vzz_1e21_V_per_m2": -5.15, "asymmetry": 0.53, "isotope": "14N", "quadrupole_coupling_size_MHz": 2.55, "highest_NQR_line_MHz": 2.25}, "Cl1": {"Vzz_1e21_V_per_m2": 35.4, "asymmetry": 0.12, "Vzz_axis": "towards a neighbouring C", "isotope": "35Cl", "quadrupole_coupling_size_MHz": 69.9, "highest_NQR_line_MHz": 35.1}, "Cl2": {"Vzz_1e21_V_per_m2": 35.6, "asymmetry": 0.11, "Vzz_axis": "towards a neighbouring C", "isotope": "35Cl", "quadrupole_coupling_size_MHz": 70.3, "highest_NQR_line_MHz": 35.2}}}, "structure": {"cell": {"a": 6.872, "b": 7.773, "c": 11.841, "alpha": 105.56, "beta": 101.89, "gamma": 96.76}, "sites": [["C", "2i", 0.0567, 0.3204, 0.3144], ["C", "2i", 0.0594, 0.1372, 0.2562], ["C", "2i", 0.1152, 0.6057, 0.7151], ["C", "2i", 0.2348, 0.4267, 0.4057], ["C", "2i", 0.2714, 0.7548, 0.9367], ["C", "2i", 0.2973, 0.6239, 0.1873], ["C", "2i", 0.3113, 0.6975, 0.8104], ["C", "2i", 0.3175, 0.3961, 0.7006], ["C", "2i", 0.3757, 0.4671, 0.1472], ["C", "2i", 0.393, 0.2401, 0.6594], ["C", "2i", 0.4148, 0.8601, 0.7801], ["C", "2i", 0.4117, 0.7682, 0.2839], ["C", "2i", 0.4325, 0.5459, 0.7949], ["H", "2i", 0.01, 0.3541, 0.5911], ["H", "2i", 0.1466, 0.6347, 0.1433], ["H", "2i", 0.1796, 0.8606, 0.9448], ["H", "2i", 0.1928, 0.639, 0.955], ["H", "2i", 0.3285, 0.9698, 0.7931], ["H", "2i", 0.3643, 0.3565, 0.4204], ["H", "2i", 0.348, 0.8878, 0.3145], ["H", "2i", 0.4147, 0.8067, 1.0046], ["H", "2i", 0.4261, 0.8205, 0.6863], ["H", "2i", 0.4338, 0.0901, 0.1603], ["O", "2i", 0.2481, 0.5861, 0.4658], ["N", "2i", 0.0645, 0.9862, 0.2109], ["N", "2i", 0.1281, 0.4354, 0.659], ["Cl", "2i", 0.2286, 0.2934, 0.0229], ["Cl", "2i", 0.2478, 0.0628, 0.5388]], "relaxed_in": "r²SCAN+rVV10", "starting_structure": "a measured one from the Crystallography Open Database"}, "ground_state": {"method": "r²SCAN+rVV10", "program": "dft", "energy_above_hull_meV_per_atom": 327, "magnetic_order": "none"}, "notes_on_the_results": {"notes": ["By Löwdin's projections, Cl1's p orbital along the axis of Vzz holds 1.26 electrons, and the two across it 1.93 each on average; Cl2's p orbital along the axis of Vzz holds 1.26 electrons, and the two across it 1.93 each on average. These counts move charge from anions to cations, so they compare only between sites with like neighbours, and to about 0.03 electron. In our tests such counts followed large changes of a gradient, but not always those of about 10%.", "Where the asymmetry is near 1, Vzz's sign and axis say little.", "The remaining notes are on the crystal's structure and ground state.", "Its volume ends 7% smaller than in the measured structure from which it began. The calculation leaves out thermal and zero-point expansion."]}, "run_times": {"this_property": ["r²SCAN+rVV10 single point with electric field gradients (56 atoms, 80 k-points): 39 s on 16 vCPUs (Intel Xeon).", "r²SCAN+rVV10 single point (56 atoms, 80 k-points): 73 s on 16 vCPUs (Intel Xeon).", "Together these used 30 vCPU-minutes."]}}